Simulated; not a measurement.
{"formula": "NaTlHg2Cl8", "space_group": "P-1", "property": "relaxed structure and formation energy", "method": {"name": "r²SCAN+rVV10", "program": "our DFT code"}, "notes": ["A learned potential took the relaxation's first steps, and DFT finished it. No distortion of lower symmetry was looked for, except any that an order of spins or orbitals brings, so the crystal may be unstable against one.", "The values with spin–orbit coupling rest on a further run, with no atom moved. All the others leave it out. In our tests on six compounds, our DFT code and VASP differed by 0.01 eV per atom on average in the coupling's effect on the formation energy.", "The hull is built from a list of measured and predicted phases of these elements, in the same method. Most of those were relaxed by a learned potential and then loosely by DFT, which in a few left the potential's cell as it was.", "Without spin–orbit coupling, which lowers free atoms of Tl, Pb, Bi and Po, the cohesive energy is too high.", "A label such as Cl1 counts that element's sites, in the structure's order.", "The formation energy is relative to bcc Na, hcp Tl, solid Hg and Cl₂ molecules.", "Our list of phases has no other structure of this formula, so none was compared.", "The gap of a halide in r²SCAN+rVV10 is typically 25 to 35% too narrow, by our tests."], "structure": {"cell": {"a": 6.234, "b": 6.609, "c": 7.901, "alpha": 93.76, "beta": 99.74, "gamma": 91.46}, "sites": [["Na", "1a", 0, 0, 0], ["Tl", "1b", 0, 0, 0.5], ["Hg", "2i", 0.4855, 0.4998, 0.7528], ["Cl", "2i", 0.2306, 0.8544, 0.2906], ["Cl", "2i", 0.2529, 0.8741, 0.7582], ["Cl", "2i", 0.2409, 0.3645, 0.5042], ["Cl", "2i", 0.2478, 0.3685, 0.0135]], "relaxed_in": "r²SCAN+rVV10", "before_relaxation": {"source": "a calculated one from the Alexandria database", "space_group": "P-1", "cell": {"a": 6.457, "b": 6.99, "c": 8.151, "alpha": 95.73, "beta": 99.75, "gamma": 90.77}, "sites": [["Na", "1a", 0, 0, 0], ["Tl", "1b", 0, 0, 0.5], ["Hg", "2i", 0.4874, 0.501, 0.7506], ["Cl", "2i", 0.2133, 0.8512, 0.2872], ["Cl", "2i", 0.2364, 0.8686, 0.7476], ["Cl", "2i", 0.2507, 0.3588, 0.5134], ["Cl", "2i", 0.2621, 0.3618, 0.0211]]}}, "values": {"formation_energy_eV_per_atom": -1.07, "energy_above_hull_meV_per_atom": 23, "cohesive_energy_eV_per_atom": 2.36, "band_gap_eV": 2.11, "gap_is_direct": false, "least_direct_gap_eV": 2.32, "density_g_per_cm3": 4.73, "volume_Å3_per_atom": 26.66, "magnetic_order": "none", "formation_energy_with_spin_orbit_eV_per_atom": -1.059, "band_gap_with_spin_orbit_eV": 2.09, "least_direct_gap_with_spin_orbit_eV": 2.32, "dimensions_of_bonding": 3, "is_polar": false, "nearest_neighbours_Å": {"Hg–Cl": 2.37, "Tl–Cl": 2.53, "Na–Cl": 2.74}, "neighbours": {"Na": "6 Cl (2 at 2.74, 2 at 2.78 and 2 at 2.84 Å) [NaCl₆ octahedron, angles 79 to 101°]", "Tl": "6 Cl (2 at 2.53, 2 at 2.56 and 2 at 2.80 Å) [TlCl₆ octahedron, uneven bonds, angles 86 to 94°]", "Hg": "6 Cl (2 at 2.37 to 2.38 and 4 at 2.90 to 3.03 Å, the nearest two 175° apart)", "Cl1 and Cl2": "1 Tl at 2.53 to 2.56 Å, 1 Na at 2.74 to 2.78 Å and 1 Hg at 2.90 to 3.01 Å", "Cl3": "2 Hg at 2.38 and 3.03 Å and 1 Tl at 2.80 Å", "Cl4": "2 Hg at 2.37 and 2.90 Å and 1 Na at 2.84 Å"}, "shortest_distances_of_other_pairs_Å": {"Hg–Hg": 3.88, "Na–Tl": 3.95}, "lowest_mixture_of_other_formulas": [{"formula": "HgCl2", "space_group": "Pnma", "share_of_atoms": 0.5, "formation_energy_eV_per_atom": -0.845, "structure_is_from": "the Materials Project"}, {"formula": "Na3TlCl6", "space_group": "P-31c", "share_of_atoms": 0.278, "formation_energy_eV_per_atom": -1.665, "structure_is_by_analogy": true}, {"formula": "TlCl3", "space_group": "C2/m", "share_of_atoms": 0.222, "formation_energy_eV_per_atom": -0.939, "structure_is_from": "the Materials Project"}], "energy_above_that_mixture_meV_per_atom": 23}, "notes_on_the_results": {"notes": ["Through its 6 Cl, Na shares edges with 2 Tl, and corners with 8 Hg. Through its 6 Cl, Tl shares edges with 2 Na, and corners with 8 Hg. Through its 6 Cl, Hg shares edges with 2 Hg, and corners with 4 Na and 4 Tl.", "No moments survive from a start with parallel spins.", "The band gap is indirect, from the zone-boundary point k = (0, 0.5, 0) to Γ. The least direct gap lies at a point near k = (0.1, −0.11, 0.03). Here k is in the reciprocal axes of the conventional cell."], "on_the_method": {"known_error": "On compounds with a large volume per atom in our tests, it missed measured formation enthalpies by 0.06 eV per atom and volumes by 1.7% on average. Its competing phases and elements may have used any of our builds. Put on one zero, their energies agreed within 0.13 meV per atom in nine of ten, but about one magnetic run in fifty ended in another state."}}, "run_times": {"relaxation_and_ground_state": ["The learned potential PET-MAD, first guess at the structure, which DFT may not use (12 atoms): 11 s on 4 vCPUs (AMD EPYC).", "Our DFT code, r²SCAN+rVV10 single point (12 atoms, 30 k-points, spin-polarised): 7 s on 16 vCPUs (Intel Xeon).", "Our DFT code, r²SCAN+rVV10 single point (12 atoms, 24 k-points): 13 s on 4 vCPUs (Intel Xeon).", "Our DFT code, r²SCAN+rVV10 relaxation, 2 runs (12 atoms): 14 s (120 k-points, 2 steps) and 18 s (30 k-points, 9 steps) on 16 vCPUs (Intel Xeon).", "Our DFT code, r²SCAN+rVV10 single point with band energies, 4 runs (12 atoms, 36 k-points): from 6 s (bands at 30 k-points) to 48 s (bands at 140 k-points) on 16 vCPUs, summing to 68 s.", "Our DFT code, r²SCAN+rVV10+SOC single point with band energies (12 atoms, 24 k-points, bands at 15 k-points): 20 s on 16 vCPUs (Intel Xeon).", "Together these used 35 vCPU-minutes."]}}